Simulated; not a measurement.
{"formula": "CdZnSe2", "space_group": "Pnma", "property": "large polarons", "method": {"name": "r²SCAN+rVV10, by Fröhlich's model and Feynman's solution of it, from the band masses, the Born charges and the vibrations at Γ, with the response to a field in r²SCAN", "program": "dft", "known_error": "In our tests on six simple semiconductors and halides, the electrons' coupling lay within 20% of the value that follows from measurements in five (listed by Devreese, arXiv:cond-mat/0004497) and was half of it in CuCl (whose measured phonon we took from memory), and holes, edges of d or f bands and compounds of Pb, Bi or Po weren't tested."}, "notes": ["Spin–orbit coupling is left out. Where an edge is made of the levels of Se, other than s levels, it can change that carrier's mass severalfold, and the other values change with the mass.", "Masses are in electron masses, at the polar phonons' energy from each band edge, and α is the Fröhlich coupling. The model leaves out short-range forces, which can trap a carrier whatever its α.", "The remaining notes are on the crystal's structure and ground state.", "The gap in r²SCAN+rVV10 is typically 20 to 30% too narrow, by our tests."], "caution": "Some of these results are doubtful; see the notes after them.", "values": {"electron_frohlich_coupling": null, "electron_polaron_binding_meV": null, "electron_polaron_mass_m_e": null, "hole_frohlich_coupling": null, "hole_polaron_binding_meV": null, "hole_polaron_mass_m_e": null, "mean_longitudinal_polar_phonon_meV": null}, "structure": {"cell": {"a": 6.739, "b": 3.949, "c": 14.593}, "sites": [["Cd", "4c", 0.1737, 0.25, 0.0909], ["Zn", "4c", 0.3036, 0.25, 0.8374], ["Se", "4c", 0.163, 0.25, 0.6846], ["Se", "4c", 0.2877, 0.25, 0.4305]], "relaxed_in": "r²SCAN+rVV10", "starting_structure": "a calculated one from the Alexandria database"}, "ground_state": {"method": "r²SCAN+rVV10", "program": "dft", "energy_above_hull_meV_per_atom": 85, "magnetic_order": "none"}, "notes_on_the_results": {"notes": ["A vibration at Γ is imaginary, at 32i cm⁻¹, so the crystal would distort. That vibration's kinetic energy is 51% Se, 38% Cd and 11% Zn.", "ε∞ is 7.12. What follows is for the undistorted crystal, and leaves out any vibration that stays imaginary with the long wave's own field. By the others, 1/ε∞ − 1/ε₀, as a mean over directions, is 0.0686. The longitudinal polar modes that screen most lie between 7 and 30 meV. One mean stands for them only roughly. Of all this, only ε∞ counts as a value.", "Electrons, at Γ: the conductivity mass is 0.11, and α uses ⟨√m⟩² = 0.11. Summed over the polar modes, α is 0.59, and with a mean phonon of 21 meV the length √(ħ/2mω) is 40.8 Å. The polaron is bound by 12.5 meV, and its mass is 0.12. None of these numbers for the electrons counts as a value, since the crystal would distort.", "Holes, at Γ: the conductivity mass is 0.77, and α uses ⟨√m⟩² = 1.1. Summed over the polar modes, α is 1.80, and with a mean phonon of 21 meV the length √(ħ/2mω) is 13.1 Å. The polaron is bound by 39.0 meV, and its mass is 1.3. With the band's anisotropy, the coupling is taken to add to the polaron's mass as α = 2.58 would in a round band. By direction and band, the masses run from about 0.33 to 2.9 or more, so one mass stands for them only roughly. None of these numbers for the holes counts as a value, since the crystal would distort.", "With so narrow a calculated gap, ε∞ and a light band's mass can be far off, and the polarons' values with them.", "The remaining notes are on the crystal's structure and ground state.", "Another structure of this formula, one built by analogy in space group I-42d, lies 81 meV per atom below the crystal."]}, "run_times": {"this_property": ["r²SCAN+rVV10 finite-difference Γ-point phonons with their ground state (16 atoms, 64 k-points): 3.5 min on 16 vCPUs (Intel Xeon).", "r²SCAN DFPT permittivity and Born charges with their ground state (16 atoms, 64 k-points, 512-point k-mesh for the density and further k-points of its own for the field's response): 4.7 min on 16 vCPUs (AMD EPYC).", "r²SCAN+rVV10 single point with band energies (16 atoms, 24 k-points, bands at 56 k-points): 14 s on 16 vCPUs (Intel Xeon).", "Together these used 2.2 vCPU-hours."]}}